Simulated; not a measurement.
{"formula": "Sr3Ti2O7", "space_group": "I4/mmm", "property": "core-level binding energy in X-ray photoemission", "of": {"line": "O 1s"}, "method": {"name": "HSE06 without the valence electrons' spin–orbit coupling, with a core electron taken out of one atom in a supercell of 96 atoms, and the valence electrons relaxed (ΔSCF)", "program": "dft", "known_error": "In our tests without moments, this calculation in HSE06 missed 25 measured lines of B to Ti by 0.45 eV on average, mostly on the low side."}, "notes": ["The hole leaves the supercell charged. The DFT code adds 0.39 eV for its periodic images, with the electrons' permittivity of 4.8 to 5.0 that it gives in r²SCAN.", "Counted from the valence band's top, an energy tells as much of that top as of the atom's charge, and a spectrum that is counted from the Fermi level would lie higher.", "The sites of O are numbered as the structure lists them, and a value without a site is the mean over its atoms.", "The energies are the calculation's own, with no measured line to set their scale. In the supercell, the DFT code's search for a lower state of the electrons was off. Satellites, vibrations and surfaces are left out.", "The remaining notes are on the crystal's structure and ground state.", "The gap in r²SCAN is typically 20 to 30% too narrow, by our tests."], "structure": {"cell": {"a": 3.902, "c": 20.343}, "sites": [["Sr", "2a", 0, 0, 0], ["Sr", "4e", 0, 0, 0.1843], ["Ti", "4e", 0, 0, 0.4024], ["O", "2b", 0, 0, 0.5], ["O", "4e", 0, 0, 0.3064], ["O", "8g", 0, 0.5, 0.0961]], "relaxed_in": "r²SCAN", "starting_structure": "a measured one from the Crystallography Open Database"}, "values": {"binding_energy_from_the_valence_band_top_eV": 526.31, "binding_energy_from_the_valence_band_top_by_site_eV": {"O1": 526.07, "O2": 526.06, "O3": 526.5}, "counted_from": "the valence band's top"}, "ground_state": {"method": "r²SCAN", "program": "dft", "energy_above_hull_meV_per_atom": 0, "magnetic_order": "none"}, "notes_on_the_results": {"notes": ["The same calculation in plain r²SCAN gives a mean of 527.67 eV. Part of that difference is the core's own, and alike in all of the element's crystals."]}, "run_times": {"this_property": ["HSE06 single point (12 atoms, 48 k-points): 13 s on 16 vCPUs (AMD EPYC).", "r²SCAN DFPT permittivity and Born charges with their ground state (12 atoms, 128 k-points, further k-points of its own for the field's response): 9 s on 16 vCPUs (AMD EPYC).", "pydefect, image-charge correction: 1 s on 4 vCPUs (AMD EPYC).", "HSE06 ΔSCF core-level binding energy from a ground state and a spin-polarised core-hole run, 3 runs (96 atoms, 6 k-points): 26 to 36 min each on 32 vCPUs (AMD EPYC), summing to 97 min.", "r²SCAN single point (12 atoms, 48 k-points): 5 s on 4 vCPUs (AMD EPYC).", "r²SCAN ΔSCF core-level binding energy from a ground state and a spin-polarised core-hole run, 3 runs (96 atoms, 6 k-points): 87 s to 2.5 min each on 16 vCPUs (AMD EPYC), summing to 6.3 min.", "Together these used 54 vCPU-hours."]}}